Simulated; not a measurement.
{"formula": "TiMnFeSb", "space_group": "F-43m", "property": "relaxed structure and formation energy", "method": {"name": "r²SCAN", "program": "dft", "known_error": "On magnetic metals in our tests, it missed measured formation enthalpies by 0.08 eV per atom and volumes by 2% on average. Its competing phases and elements may have used any of our builds. Put on one zero, their energies agreed within 0.13 meV per atom in nine of ten, but about one magnetic run in fifty ended in another state."}, "notes": ["A learned potential took the relaxation's first steps, and DFT finished it. No distortion of lower symmetry was looked for, except any that an order of spins or orbitals brings, so the crystal may be unstable against one.", "The values with spin–orbit coupling rest on a further run, with no atom moved and the spins started along c. All the others leave it out.", "The hull is built from a list of measured and predicted phases of these elements, in the same method. Most of those were relaxed by a learned potential and then loosely by DFT, which in a few left the potential's cell as it was.", "In our tests the cohesive energies of 22 transition metals missed by 0.4 eV per atom on average, and a compound carries its elements' errors in proportion.", "The states at the Fermi level are averaged over about 0.1 eV.", "Our list of phases has no other structure of this formula, so none was compared.", "r²SCAN puts the magnetic metals Cr, Fe and Co too low in energy beside many of their compounds, so one that has been made can seem unstable, most of all where that element is among its competing phases. In our tests, the formation energies of CoSb, Co₂P, Zr₂Co, HfCo₂, FeGe, FeSi and Cr₃Si lay about 0.1 to 0.2 eV per atom above measured ones, but those of Pt's alloys with Cr or Fe (CrPt₃, FePt, FePt₃ and Fe₃Pt) lay about as far below.", "r²SCAN can give a metal moments that are too large, or that the real one lacks, and can choose the wrong order."], "caution": "Some of these results are doubtful; see the notes after them.", "values": {"formation_energy_eV_per_atom": -0.133, "energy_above_hull_meV_per_atom": 170, "cohesive_energy_eV_per_atom": 3.91, "band_gap_eV": 0.0, "states_at_fermi_level_per_eV_per_atom": 0.88, "unenhanced_sommerfeld_coefficient_mJ_per_K2_per_mol_of_atoms": 2.07, "density_g_per_cm3": 7.62, "volume_Å3_per_atom": 15.28, "magnetic_order": "ferrimagnetic", "kind_of_order_is_decided_in_this_method": true, "net_moment_μB_per_formula_unit": 4.31, "formation_energy_with_spin_orbit_eV_per_atom": -0.13, "band_gap_with_spin_orbit_eV": 0.0, "states_at_fermi_level_with_spin_orbit_per_eV_per_atom": 0.84, "dimensions_of_bonding": 3, "is_polar": false, "nearest_neighbours_Å": {"Mn–Sb": 2.71, "Ti–Fe": 2.71, "Ti–Mn": 2.71}, "neighbours": {"Ti": "4 Mn at 2.71 Å, 4 Fe at 2.71 Å and 6 Sb at 3.13 Å", "Mn": "4 Ti at 2.71 Å, 4 Sb at 2.71 Å and 6 Fe at 3.13 Å", "Fe": "4 Ti at 2.71 Å, 4 Sb at 2.71 Å and 6 Mn at 3.13 Å", "Sb": "4 Mn at 2.71 Å, 4 Fe at 2.71 Å and 6 Ti at 3.13 Å"}, "lowest_mixture_of_other_formulas": [{"formula": "TiMnSb", "space_group": "P4/nmm", "share_of_atoms": 0.75, "formation_energy_eV_per_atom": -0.403, "structure_is_from": "Alexandria"}, {"formula": "Fe", "share_of_atoms": 0.25}], "energy_above_that_mixture_meV_per_atom": 170}, "structure": {"cell": {"a": 6.253}, "sites": [["Ti", "4a", 0, 0, 0], ["Mn", "4c", 0.25, 0.25, 0.25], ["Fe", "4d", 0.75, 0.75, 0.75], ["Sb", "4b", 0.5, 0.5, 0.5]], "relaxed_in": "r²SCAN", "before_relaxation": {"source": "a calculated one from the Open Quantum Materials Database", "space_group": "F-43m", "cell": {"a": 6.015}, "sites": [["Ti", "4a", 0, 0, 0], ["Mn", "4c", 0.25, 0.25, 0.25], ["Fe", "4d", 0.75, 0.75, 0.75], ["Sb", "4b", 0.5, 0.5, 0.5]]}}, "notes_on_the_results": {"notes": ["In a separate calculation of its elastic constants at 0 K, a strain lowered the structure's energy, so it came out mechanically unstable. These values are for it undistorted.", "The formation energy is relative to ω-Ti (lower in r²SCAN than its usual form), antiferromagnetic δ-Mn (lower in r²SCAN than its usual form), ferromagnetic bcc Fe and rhombohedral Sb."]}, "run_times": {"relaxation_and_ground_state": ["The learned potential PET-OMat, first guess at the structure, which DFT may not use (4 atoms): 11 s on 4 vCPUs (AMD EPYC).", "r²SCAN single point, 2 runs (4 atoms, spin-polarised): 7 s (6×6×6 k-mesh) and 12 s (9×9×9 k-mesh, light settings) on 4 vCPUs (AMD EPYC).", "r²SCAN relaxation (4 atoms, 9×9×9 k-mesh, spin-polarised, 5 steps): 15 s on 4 vCPUs (AMD EPYC).", "r²SCAN relaxation, 4 runs (spin-polarised): from 14 s (4 atoms, 15×15×15 k-mesh, 4 steps) to 37 s (16 atoms, 256 k-points, 5 steps) on 16 vCPUs (AMD EPYC), summing to 84 s.", "r²SCAN single point, 11 runs (spin-polarised): from 7 s (4 atoms, 9×9×9 k-mesh, light settings) to 47 s (16 atoms, 256 k-points, light settings) on 4 vCPUs (AMD EPYC), summing to 4.8 min.", "r²SCAN single point, 2 runs (16 atoms, spin-polarised): 23 s (500 k-points) and 25 s (256 k-points, light settings) on 16 vCPUs (AMD EPYC).", "r²SCAN single point with band energies (4 atoms, 15×15×15 k-mesh, bands at 132 k-points, spin-polarised): 18 s on 4 vCPUs (AMD EPYC).", "r²SCAN single point with density of states (4 atoms, 13×13×13 k-mesh, spin-polarised): 14 s on 4 vCPUs (AMD EPYC).", "r²SCAN+SOC single point with density of states (4 atoms, 13×13×13 k-mesh): 1.7 min on 16 vCPUs (AMD EPYC).", "Together these used 87 vCPU-minutes."]}}